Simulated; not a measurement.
{"formula": "Cs3PaU2As6", "space_group": "C2/m", "property": "orbital make-up of the electronic states", "method": {"name": "r²SCAN+rVV10, with Löwdin's projections of the states", "program": "our DFT code", "known_error": "In our tests on 61 crystals, our DFT code and VASP agreed within 0.05 eV on a centre and 1 point on a share nine times in ten, but another choice of orbitals often changes a share by 10 to 60% of itself, and typically moves a centre by 0.1 eV, or by 0.3 for an early metal's d and 0.7 for a metal's p."}, "notes": ["Our DFT code projects the states on free atoms' orbitals, made orthogonal by Löwdin's method, and our own script averages over energy, so counts and shares are approximate.", "A shell's centre is the mean energy of the middle 80% of its filled states, over all its element's atoms, and its marks are the means around their 10% and 90% points. Its count includes its share of the bonds, so a formally empty shell has one too.", "Energies are from the valence-band top, and states are counted down to −12 eV, or −17 for Cs 5p, Pa 6d, U 6d, As 4s and As 4p. A shell may have gaps between its marks, so its centre is a mean and needn't be a level. Weight in a distant band can pull a mark far out, and the centre too.", "In reality the 5f states of Pa and U are much changed by spin–orbit coupling and by correlation, which are left out, so their figures are only a rough guide.", "The shares of the highest filled and the lowest empty state are means over any states that are degenerate with them. Those within 0.3 eV can differ, since a flatter band nearby can outweigh that state.", "The rest of the states lies in shells that aren't named, such as most elements' outer s, or in no orbital, as between the atoms. Most metals' empty p shells aren't projected on, so their neighbours' counts and shares take in part of that weight.", "The empty d shell of Cs isn't projected on, so the other atoms' shares take in part of that weight.", "The d shells of Pa and U are wide enough to take in part of the neighbours' states, so their weight in the filled states can be too high.", "These states are calculated without spin–orbit coupling, which would split Cs 5p.", "The remaining notes are on the crystal's structure and ground state.", "Few compounds of Pa have been made, so a missing competing phase is likelier than usual.", "A partly filled 5f shell has several states in r²SCAN, and a calculation can end in one that is up to 0.1 eV per atom above the lowest, with another gap and another ranking of the magnetic orders.", "The ground state's moments on uranium are the spins alone, without the orbital moments that spin–orbit coupling brings. The real moments on uranium, and their order, may be quite different, or they may vanish.", "With spin–orbit coupling a gap in r²SCAN+rVV10 is usually too narrow, so it needn't be nearer the real one than the gap without.", "r²SCAN+rVV10 can choose the wrong magnetic order, or give one to a crystal that really has none."], "caution": "The crystal's structure or ground state is in some doubt; see the notes after the results.", "values": {"filled_shells": {"Cs 5p": {"electrons_per_atom": 5.9, "centre_eV": -8.97, "lower_mark_eV": -9.8, "upper_mark_eV": -8.5}, "Pa 6d": {"electrons_per_atom": 2.9, "centre_eV": null, "lower_mark_eV": null, "upper_mark_eV": -0.9}, "Pa 5f": {"electrons_per_atom": 1.6, "centre_eV": -0.65, "lower_mark_eV": -2.4, "upper_mark_eV": -0.2}, "U 6d": {"electrons_per_atom": 2.7, "centre_eV": null, "lower_mark_eV": null, "upper_mark_eV": -0.9}, "U 5f": {"electrons_per_atom": 2.8, "centre_eV": -0.52, "lower_mark_eV": -1.3, "upper_mark_eV": -0.2}, "As 4s": {"electrons_per_atom": 1.5, "centre_eV": -9.36, "lower_mark_eV": -10.1, "upper_mark_eV": -7.8}, "As 4p": {"electrons_per_atom": 3.7, "centre_eV": -1.34, "lower_mark_eV": -2.6, "upper_mark_eV": -0.4}}, "shares_within_0.3_eV_of_the_valence_band_top_percent": {"U 5f": 46, "As 4p": 43, "Pa 5f": 7, "U 6d": 1, "the rest": 3}, "shares_within_0.3_eV_of_the_conduction_band_bottom_percent": {"U 5f": 61, "Pa 5f": 16, "As 4p": 13, "Pa 6d": 3, "U 6d": 3, "As 4s": 1, "the rest": 3}, "shares_of_the_highest_filled_state_percent": {"As 4p": 61, "Pa 5f": 18, "U 5f": 16, "U 6d": 1, "the rest": 4}, "shares_of_the_lowest_empty_state_percent": {"U 5f": 68, "As 4p": 9, "Pa 6d": 7, "Pa 5f": 6, "U 6d": 5, "As 4s": 1, "the rest": 4}}, "structure": {"cell": {"a": 7.39, "b": 12.8, "c": 8.644, "beta": 106.56}, "sites": [["Cs", "2a", 0, 0, 0], ["Cs", "4g", 0, 0.3338, 0], ["Pa", "2d", 0, 0.5, 0.5], ["U", "4h", 0, 0.1667, 0.5], ["As", "4i", 0.222, 0, 0.6705], ["As", "8j", 0.2243, 0.3326, 0.6707]], "relaxed_in": "r²SCAN+rVV10", "starting_structure": "a calculated one from the Alexandria database"}, "ground_state": {"method": "r²SCAN+rVV10", "program": "our DFT code", "energy_above_hull_meV_per_atom": 42, "magnetic_order": "antiferromagnetic"}, "notes_on_the_results": {"notes": ["Part of Pa 6d lies far down, among the s bands, which pull its lower mark down to −9.6 eV, and can pull its centre too, which comes out at −2.80 eV, so neither is given as a value.", "Part of U 6d lies far down, among the s bands, which pull its lower mark down to −9.6 eV, and can pull its centre too, which comes out at −2.79 eV, so neither is given as a value.", "The highest energy at which Cs 5p holds most of the states is −8.17 eV, with no empty range between that and the next filled states.", "The remaining notes are on the crystal's structure and ground state.", "At its size, the gap in r²SCAN+rVV10 is typically 20 to 40% too narrow, by our tests, and can be under half the real one."]}, "run_times": {"this_property": ["Our DFT code, r²SCAN+rVV10 single point with density of states (12 atoms, 100 k-points, 567-point k-mesh for the density of states, spin-polarised): 1.9 min on 16 vCPUs (AMD EPYC)."]}}